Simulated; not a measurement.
{"series": "Guests put into the same voids of amorphous Ta₅₀Si₂₀N₃₀, in which only the guest changes", "guest": "Pt", "host": "amorphous Ta₅₀Si₂₀N₃₀", "what": "One extra Pt atom, put in turn into each cell's roomiest void and the roomiest that lies 4.5 Å or more from that, and the lowest way that was found out of the place in which it comes to rest. That can be the site of a host atom, which it has pushed away. These are single hops, often uphill or with neighbours moving too, and not a path across the film.", "method": "Plane-wave PAW DFT in our DFT code, in neutral cells at the host's own lattice, with a Gaussian smearing of 0.1 eV and no vibrational terms. r²SCAN relaxed the atoms to about 0.025 eV/Å, and ran climbing-image elastic bands to 0.06, at the one k-point (¼, ¼, ¼) and without the program's default test that a top has only one unstable direction. Its energies are single points with a search for lower electronic states, on a shifted 2×2×2 mesh, with a smooth cutoff centred on 570 eV, and are extrapolated to no smearing. PBEsol and RPBE have the same structures, scaled to the host's volume in that functional, with no relaxation or search of their own, so a very low barrier can come out negative. They start from r²SCAN's state, or for a foreign guest from V to Ni afresh, with a moment on it.", "search": "The learned potential PET-MAD-S 1.6 let the guest fall, up to six times, to any lower state that it found within 2 Å or behind a barrier under 0.3 eV. It then pulled it in up to 16 directions until it rested in a well 2 Å or more away, and relaxed up to six of those paths. r²SCAN ran up to four of the lowest. From r²SCAN's start, another learned potential then made bands to up to 32 points around the guest, and r²SCAN ran up to three of the lowest. Where r²SCAN met a lower start, both searches proposed again from there, for up to six rounds in all. r²SCAN's lowest band from the last start that moves the guest 1.8 Å or more is given, with any that ends in a well preferred. In 1 of the voids a like guest's result pointed to a much lower path or site, so its path, or its whole structure with this guest in its place, was tried too, with more rounds from any lower start. ", "definitions": "The solution energy is the cell's with the guest, less the host's and that of an atom of the guest's element. Where the host relaxed to a lower state once the guest was taken out, that state is the reference (host_settled_by_eV). The barrier is the path's top over its start, and the top over the element is the sum of those two. Any settling of the glass along the path counts in its top and end. An element's reference is its crystal, relaxed in each functional: face-centred cubic Pt. A rate is (kT/h) exp(−barrier/kT), with that prefactor assumed, for a guest that is already at the start. It ignores the hop back, and so is no rate of diffusion. Neighbours lie within 0.45 Å of the sum of the two covalent radii. Charges and volumes are Bader's, and are null where the program warned of unstable basins at or beside the guest, and for Be, whose charges proved erratic. Moments are Hirshfeld's, and in a host that is otherwise no magnet a small one on the cell alone may be an artefact. atoms_near lists those within 3.6 Å of the guest, by their x, y and z from it in Å. band is at the one k-point, and gives each image's distance of the guest from its start in Å, and its energy in eV. Of the other bands, an unfinished one was usually stopped as too high, so its top is no saddle, and one to no well ends under 0.05 eV below its top. band's_warnings are the program's own codes. estimated_change_at_a_relaxed_volume_eV comes from the pressures and the bulk modulus, and isn't included in any value.", "lab_check": "This missed its check. It rests on three loose measurements of Cu's activation energy, with a mark of 25% on average. The last probably includes the energy of solution, and our mean top over the element is 58% under it. We found no value that we could use for amorphous Ta–N, Ta–Si–N, Ti–Si–N, W–N or a carbide. In 32 scored cases in metallic glasses the same barrier was on average 53% off, and too low in all. So these single hops' barriers and rates shouldn't be taken for those of long-range diffusion. No solution energy was checked.", "known_errors": "Sites differ, so in nitrides and carbides a case's mean solution energy has a standard error of about 0.24 eV (34% of its typical size), and its mean barrier one of 0.23 eV (18%). In other hosts those are 0.16 eV (26%) and 0.18 eV (16%). A missed path leaves a barrier too high, and a missed site leaves a solution energy too high and usually its barrier too low. A settling of the glass that no run exposed counts as binding, and leaves a solution energy too low. The later rounds of the search lowered the first round's top by over 0.1 eV in 161 of 791 voids. In 5% of hops the motion across the top is chiefly the host's, so the barrier of the guest's own step may differ. In 15 cases, a search twice as hard from another seed moved 90 solution energies by a mean of 0.24 eV (31% of their mean size): 22 down and 14 up by over 0.1 eV, and at worst by 2.0. It moved 88 barriers by a mean of 0.29 eV (22% of their mean size): 22 down and 24 up by over 0.1 eV, and at worst by 2.5. It moved those 15 cases' mean barriers by a mean of 0.16 eV (12% of their mean size). Going from the one k-point to the mesh moved 1309 barriers of voids and vacancies by a mean of 0.05 eV (5% of their mean size), and a 3×3×3 mesh then moved 16 voids' barriers by a mean of 0.02 eV (1% of their mean size). VASP's r²SCAN, on the same structures, differed from 23 barriers by a mean of 0.005 eV (0.5% of their mean size). The test of a top's order left 13 voids' barriers unchanged, 12 of them in metallic glasses. Three more, in trial cells of nitrides, gave no comparison, as the repeat found a lower start. No larger cell was tried.", "the_host": {"cells": "3 periodic cells with no surface, chosen from four or five for a low energy and no strong Bragg peak, though so small a cell can be partly ordered or demixed. Learned potentials quenched them from the melt (NEP89, under 1 GPa, at about 9, 30 and 100 K/ps), with springs to keep hot anions from pairing. The learned PET-MAD-S 1.6 annealed each briefly and kept whichever of 750 or more local disturbances, swaps of unlike atoms among them, lowered it, and r²SCAN relaxed it to about zero stress. Such a glass can still settle further, and a deposited film can be more porous, less pure or crystalline.", "atoms_in_a_cell": {"N": 33, "Si": 22, "Ta": 55}, "in_r²SCAN_without_spin": {"density_g_cm3": 12.28, "one_cell's_rough_bulk_modulus_GPa": 220, "states_at_the_Fermi_level_per_eV_and_atom": 0.37, "mean_Bader_charges_e": {"N": -1.72, "Si": -0.85, "Ta": 1.37}}}, "over_the_voids": {"solution_energy_eV": {"count": 6, "mean": {"r²SCAN": -0.72, "PBEsol": -0.61, "RPBE": -0.61}, "r²SCAN's_range": [-1.84, 0.25], "r²SCAN's_standard_error": 0.29, "methods'_agreement_beyond_0.05_eV": {"on_each_member's_sign": {"agree": 6, "disagree": 0}, "on_each_pair's_order": {"agree": 12, "disagree": 3}}}, "barrier_eV": {"count": 6, "mean": {"r²SCAN": 1.56, "PBEsol": 1.48, "RPBE": 1.44}, "r²SCAN's_range": [0.97, 2.65], "r²SCAN's_standard_error": 0.25, "methods'_agreement_beyond_0.05_eV": {"on_each_member's_sign": {"agree": 6, "disagree": 0}, "on_each_pair's_order": {"agree": 12, "disagree": 0, "too_close_to_tell": 3}}}, "top_over_the_element_eV": {"count": 6, "mean": {"r²SCAN": 0.84, "PBEsol": 0.86, "RPBE": 0.83}, "r²SCAN's_range": [-0.84, 1.48], "r²SCAN's_standard_error": 0.34, "methods'_agreement_beyond_0.05_eV": {"on_each_member's_sign": {"agree": 6, "disagree": 0}, "on_each_pair's_order": {"agree": 9, "disagree": 4, "too_close_to_tell": 2}}}}, "voids": [{"cell": 1, "solution_energy_eV": {"r²SCAN": -1.84, "PBEsol": -1.79, "RPBE": -1.68}, "barrier_eV": {"r²SCAN": 1.01, "PBEsol": 1.03, "RPBE": 0.94}, "top_over_the_element_eV": {"r²SCAN": -0.84, "PBEsol": -0.76, "RPBE": -0.74}, "end_over_start_eV": {"r²SCAN": 0.69, "PBEsol": 0.72, "RPBE": 0.7}, "barrier_in_VASP_on_the_same_structures_eV": {"r²SCAN": 1.01}, "log10_of_the_hop's_rate_per_s": {"100 °C": {"r²SCAN": -0.7, "PBEsol": -1.0, "RPBE": 0.1, "spread": 1.1}, "400 °C": {"r²SCAN": 5.6, "PBEsol": 5.5, "RPBE": 6.1, "spread": 0.6}}, "in_r²SCAN": {"start's_distance_from_the_void_Å": 0.6, "at_the_start": {"neighbours": {"Si": {"count": 4, "shortest_Å": 2.38, "mean_Å": 2.53}, "Ta": {"count": 4, "shortest_Å": 2.7, "mean_Å": 2.79}}, "charge_e": -1.64, "volume_Å³": 21.8, "moment_μB": 0.0, "atoms_near": "Si -0.55 -0.64 -2.23; Si -1.52 -1.74 0.70; Si 1.29 1.21 1.68; Ta 2.01 0.56 -1.72; Ta 0.78 -1.55 2.07; Ta -1.63 0.53 2.11; Si 2.70 -1.05 0.20; Ta -0.11 3.03 0.00; N -1.70 2.30 -1.33; N 1.09 2.59 -1.73; N -1.64 2.55 1.45; Si -3.54 -0.21 0.24"}, "host_atoms_displaced_over_1_Å_at_the_start": {}, "rise_in_the_cell's_pressure_on_insertion_GPa": 1.62, "estimated_change_at_a_relaxed_volume_eV": {"solution_energy": -0.05, "barrier": -0.01}, "at_the_top": {"neighbours": {"Si": {"count": 4, "shortest_Å": 2.26, "mean_Å": 2.44}, "Ta": {"count": 4, "shortest_Å": 2.84, "mean_Å": 3.03}}, "charge_e": -1.76, "volume_Å³": 23.3, "moment_μB": 0.0}, "moving_most_across_the_top": "the guest", "at_the_end": {"neighbours": {"Si": {"count": 5, "shortest_Å": 2.28, "mean_Å": 2.43}, "Ta": {"count": 4, "shortest_Å": 2.91, "mean_Å": 2.98}}, "charge_e": -2.15, "volume_Å³": 23.1, "moment_μB": 0.0}, "jump_Å": 2.34, "neighbours_left_behind": 5, "other_atoms_that_moved_over_1_Å": [], "band": [[0.0, 0.0], [0.2, 0.27], [0.8, 0.98], [1.4, 1.11], [1.7], [2.0, 0.95], [2.3, 0.79]], "other_bands'_tops_eV": ["1.17", "1.48", "1.73 (unfinished)", "3.71 (unfinished)"], "moved_with_spin": false, "rise_in_the_cell's_pressure_from_start_to_top_GPa": 0.18}}, {"cell": 1, "took_the_site_of_a_host_atom": "Si", "solution_energy_eV": {"PBEsol": -1.01, "RPBE": -0.92}, "barrier_eV": {"r²SCAN": 2.65, "PBEsol": 2.46, "RPBE": 2.41}, "top_over_the_element_eV": {"r²SCAN": 1.48, "PBEsol": 1.45, "RPBE": 1.49}, "end_over_start_eV": {"r²SCAN": 2.19, "PBEsol": 2.01, "RPBE": 1.89}, "log10_of_the_hop's_rate_per_s": {"100 °C": {"r²SCAN": -22.9, "PBEsol": -20.4, "RPBE": -19.6, "spread": 3.3}, "400 °C": {"r²SCAN": -6.7, "PBEsol": -5.3, "RPBE": -4.9, "spread": 1.8}}, "in_r²SCAN": {"start's_distance_from_the_void_Å": 2.0, "at_the_start": {"neighbours": {"Si": {"count": 2, "shortest_Å": 2.49, "mean_Å": 2.49}, "Ta": {"count": 7, "shortest_Å": 2.65, "mean_Å": 2.87}}, "charge_e": -1.6, "volume_Å³": 22.3, "moment_μB": 0.0, "atoms_near": "Si 1.28 0.91 1.93; Si 1.91 -0.76 -1.41; Ta -0.95 -0.73 2.36; Ta -1.69 1.62 -1.40; Ta 0.27 -2.69 0.43; Ta -0.29 -1.44 -2.41; Ta 2.13 1.86 -0.32; Ta -2.53 -1.49 -0.30; N 0.51 2.53 -1.45; N -2.14 2.47 0.44; N -0.95 0.57 -3.13; N -1.71 -2.49 1.48; Ta 1.05 1.23 -2.98; N 0.69 -2.10 2.57; N -1.04 -3.02 -1.21"}, "host_atoms_displaced_over_1_Å_at_the_start": {"Si": 2, "Ta": 2}, "rise_in_the_cell's_pressure_on_insertion_GPa": 1.85, "estimated_change_at_a_relaxed_volume_eV": {"solution_energy": -0.07, "barrier": -0.03}, "at_the_top": {"neighbours": {"N": {"count": 1, "shortest_Å": 2.4, "mean_Å": 2.4}, "Si": {"count": 2, "shortest_Å": 2.38, "mean_Å": 2.48}, "Ta": {"count": 8, "shortest_Å": 2.47, "mean_Å": 2.96}}, "charge_e": -1.55, "volume_Å³": 21.0, "moment_μB": 0.0}, "moving_most_across_the_top": "Si, 2.6 Å from the guest", "at_the_end": {"neighbours": {"N": {"count": 1, "shortest_Å": 2.49, "mean_Å": 2.49}, "Si": {"count": 2, "shortest_Å": 2.4, "mean_Å": 2.49}, "Ta": {"count": 8, "shortest_Å": 2.53, "mean_Å": 2.95}}, "charge_e": -1.57, "volume_Å³": 21.4, "moment_μB": 0.0}, "jump_Å": 2.79, "neighbours_left_behind": 5, "other_atoms_that_moved_over_1_Å": ["Si 2.3", "Si 1.9", "Si 1.0"], "band": [[0.0, 0.0], [0.2, 0.28], [0.9, 1.31], [1.6, 1.94], [2.0, 2.49], [2.3, 2.62], [2.6, 2.75], [2.8, 2.71], [2.8, 2.55], [2.8, 2.14], [2.8, 2.26]], "band's_warnings": ["neb_end_point"], "other_bands'_tops_eV": ["2.76", "2.79", "2.98 (unfinished)", "3.04 (unfinished)", "4.83 (unfinished)"], "moved_with_spin": false, "rise_in_the_cell's_pressure_from_start_to_top_GPa": 0.38}}, {"cell": 2, "doubts": ["Some of these results are doubtful; see the notes after them."], "solution_energy_eV": {"PBEsol": -0.52, "RPBE": -0.4}, "barrier_eV": {"PBEsol": 1.61, "RPBE": 1.5}, "top_over_the_element_eV": {"PBEsol": 1.09, "RPBE": 1.1}, "end_over_start_eV": {"PBEsol": 1.05, "RPBE": 0.83}, "log10_of_the_hop's_rate_per_s": {"100 °C": {"r²SCAN": -9.7, "PBEsol": -8.9, "RPBE": -7.4, "spread": 2.3}, "400 °C": {"r²SCAN": 0.6, "PBEsol": 1.1, "RPBE": 1.9, "spread": 1.3}}, "host_settled_by_eV": {"r²SCAN": 1.34}, "in_r²SCAN": {"start's_distance_from_the_void_Å": 0.7, "at_the_start": {"neighbours": {"N": {"count": 1, "shortest_Å": 2.34, "mean_Å": 2.34}, "Si": {"count": 2, "shortest_Å": 2.45, "mean_Å": 2.48}, "Ta": {"count": 7, "shortest_Å": 2.6, "mean_Å": 2.88}}, "charge_e": -1.33, "volume_Å³": 20.1, "moment_μB": 0.0}, "host_atoms_displaced_over_1_Å_at_the_start": {"N": 1, "Si": 1, "Ta": 1}, "rise_in_the_cell's_pressure_on_insertion_GPa": 1.45, "estimated_change_at_a_relaxed_volume_eV": {"solution_energy": -0.01, "barrier": -0.04}, "at_the_top": {"neighbours": {"N": {"count": 2, "shortest_Å": 2.14, "mean_Å": 2.27}, "Si": {"count": 2, "shortest_Å": 2.25, "mean_Å": 2.47}, "Ta": {"count": 6, "shortest_Å": 2.68, "mean_Å": 2.99}}, "charge_e": -0.95, "volume_Å³": 20.2, "moment_μB": 0.0}, "moving_most_across_the_top": "the guest", "at_the_end": {"neighbours": {"N": {"count": 2, "shortest_Å": 2.04, "mean_Å": 2.09}, "Si": {"count": 2, "shortest_Å": 2.36, "mean_Å": 2.39}, "Ta": {"count": 7, "shortest_Å": 2.75, "mean_Å": 3.01}}, "charge_e": -0.91, "volume_Å³": 20.1, "moment_μB": 0.0}, "jump_Å": 2.59, "neighbours_left_behind": 6, "other_atoms_that_moved_over_1_Å": ["Si 1.4"], "band": [[0.0, 0.0], [0.3, 0.05], [0.6, 0.09], [0.6, 0.16], [0.7, 0.25], [1.2, 0.95], [1.7, 1.73], [2.1, 1.53], [2.3, 1.36], [2.5, 1.3], [2.6, 1.21]], "other_bands'_tops_eV": ["2.07", "2.07 (unfinished)", "3.44 (unfinished)", "3.87 (unfinished)"], "moved_with_spin": false, "rise_in_the_cell's_pressure_from_start_to_top_GPa": 0.71}, "notes_on_the_results": {"doubts": ["The host settled by 1.3 eV around this guest, so its cell is no longer quite the one that other guests met."]}}, {"cell": 2, "took_the_site_of_a_host_atom": "Si", "solution_energy_eV": {"r²SCAN": -0.43, "PBEsol": -0.37, "RPBE": -0.49}, "barrier_eV": {"r²SCAN": 1.53, "PBEsol": 1.4, "RPBE": 1.43}, "top_over_the_element_eV": {"r²SCAN": 1.1, "PBEsol": 1.03, "RPBE": 0.94}, "end_over_start_eV": {"r²SCAN": 0.94, "RPBE": 0.9}, "log10_of_the_hop's_rate_per_s": {"100 °C": {"r²SCAN": -7.8, "PBEsol": -6.0, "RPBE": -6.4, "spread": 1.8}, "400 °C": {"r²SCAN": 1.7, "PBEsol": 2.7, "RPBE": 2.4, "spread": 1.0}}, "in_r²SCAN": {"start's_distance_from_the_void_Å": 2.3, "at_the_start": {"neighbours": {"Si": {"count": 2, "shortest_Å": 2.33, "mean_Å": 2.39}, "Ta": {"count": 6, "shortest_Å": 2.71, "mean_Å": 2.86}}, "charge_e": -1.77, "volume_Å³": 23.5, "moment_μB": 0.0, "atoms_near": "Si 0.75 1.37 -1.73; Si -1.58 -0.02 1.86; Ta -1.26 -1.85 -1.52; Ta 1.93 -1.18 -1.66; Ta -2.67 1.09 -0.14; Ta 1.86 -1.77 1.34; Ta 0.56 0.76 2.78; Ta 0.09 2.94 0.27; Si -0.20 -1.73 2.79; N 1.42 2.49 1.72; N 2.42 -0.01 2.42; Si -2.75 -1.90 0.77; N 0.31 -2.01 -2.95"}, "host_atoms_displaced_over_1_Å_at_the_start": {"Si": 1}, "rise_in_the_cell's_pressure_on_insertion_GPa": 2.53, "estimated_change_at_a_relaxed_volume_eV": {"solution_energy": -0.14, "barrier": 0.01}, "at_the_top": {"neighbours": {"Si": {"count": 2, "shortest_Å": 2.29, "mean_Å": 2.33}, "Ta": {"count": 8, "shortest_Å": 2.67, "mean_Å": 3.07}}, "charge_e": -1.86, "volume_Å³": 23.9, "moment_μB": 0.0}, "moving_most_across_the_top": "Si, 2.3 Å from the guest", "at_the_end": {"neighbours": {"N": {"count": 1, "shortest_Å": 2.11, "mean_Å": 2.11}, "Si": {"count": 2, "shortest_Å": 2.36, "mean_Å": 2.39}, "Ta": {"count": 7, "shortest_Å": 2.56, "mean_Å": 2.8}}, "charge_e": -1.63, "volume_Å³": 19.5, "moment_μB": 0.0}, "jump_Å": 2.03, "neighbours_left_behind": 3, "other_atoms_that_moved_over_1_Å": ["Si 2.7", "Ta 1.5", "Ta 1.4", "Si 1.3", "Si 1.2"], "band": [[0.0, 0.0], [1.0, 1.54], [1.6, 0.67], [1.8, 0.92], [1.9, 1.21], [1.8, 1.24], [2.0, 1.07]], "band's_warnings": ["neb_end_point"], "other_bands'_tops_eV": ["1.62", "2.69 (unfinished)", "2.72 (unfinished)", "3.00 (unfinished)", "3.13 (unfinished)"], "moved_with_spin": false, "rise_in_the_cell's_pressure_from_start_to_top_GPa": -0.07}}, {"cell": 3, "solution_energy_eV": {"r²SCAN": 0.25, "PBEsol": 0.27, "RPBE": 0.25}, "barrier_eV": {"r²SCAN": 0.97, "PBEsol": 0.73, "RPBE": 0.94}, "top_over_the_element_eV": {"r²SCAN": 1.22, "PBEsol": 1.0, "RPBE": 1.19}, "end_over_start_eV": {"r²SCAN": 0.84, "PBEsol": 0.65, "RPBE": 0.89}, "log10_of_the_hop's_rate_per_s": {"100 °C": {"r²SCAN": -0.3, "PBEsol": 3.0, "RPBE": 0.2, "spread": 3.3}, "400 °C": {"r²SCAN": 5.8, "PBEsol": 7.7, "RPBE": 6.1, "spread": 1.9}}, "in_r²SCAN": {"start's_distance_from_the_void_Å": 2.3, "at_the_start": {"neighbours": {"N": {"count": 1, "shortest_Å": 2.5, "mean_Å": 2.5}, "Si": {"count": 2, "shortest_Å": 2.26, "mean_Å": 2.29}, "Ta": {"count": 8, "shortest_Å": 2.62, "mean_Å": 2.97}}, "charge_e": -1.73, "volume_Å³": 21.6, "moment_μB": 0.0, "atoms_near": "Si 0.25 0.73 -2.13; Si 1.79 -1.36 -0.57; N 0.17 -0.32 2.48; Ta 0.87 1.64 1.85; Ta -2.36 1.18 -1.13; Ta -1.91 0.36 2.13; N -2.91 -0.20 0.36; Ta 0.33 2.84 -0.73; Ta -0.52 -2.21 1.92; Ta 2.65 1.22 -1.01; Ta 2.21 -0.95 1.95; Ta -0.09 -3.11 -1.06; N -1.65 -2.92 0.28; Ta -1.39 -0.93 -3.11"}, "host_atoms_displaced_over_1_Å_at_the_start": {"Si": 2}, "rise_in_the_cell's_pressure_on_insertion_GPa": 2.46, "estimated_change_at_a_relaxed_volume_eV": {"solution_energy": -0.14, "barrier": 0.05}, "at_the_top": {"neighbours": {"N": {"count": 2, "shortest_Å": 2.12, "mean_Å": 2.18}, "Si": {"count": 2, "shortest_Å": 2.46, "mean_Å": 2.59}, "Ta": {"count": 6, "shortest_Å": 2.55, "mean_Å": 2.85}}, "charge_e": -0.8, "volume_Å³": 18.5, "moment_μB": 0.0, "atoms_near": "N -0.07 -1.80 1.11; N -1.46 1.34 1.07; Si 1.51 1.69 -0.95; Ta 1.41 -2.03 -0.61; Ta -2.00 -0.82 1.59; Si -1.11 -1.70 -1.81; Ta -0.09 0.56 -2.66; Ta -1.05 2.55 -0.58; Ta 0.84 -0.96 2.71; N -1.97 1.32 -1.87; Si 3.05 -0.04 0.09; Ta -0.47 1.69 2.81; N 1.59 0.98 2.86; N -1.10 -0.36 3.26"}, "moving_most_across_the_top": "the guest", "at_the_end": {"neighbours": {"N": {"count": 2, "shortest_Å": 2.16, "mean_Å": 2.16}, "Si": {"count": 2, "shortest_Å": 2.43, "mean_Å": 2.44}, "Ta": {"count": 6, "shortest_Å": 2.59, "mean_Å": 2.87}}, "charge_e": -1.03, "volume_Å³": 18.7, "moment_μB": 0.0}, "jump_Å": 2.43, "neighbours_left_behind": 7, "other_atoms_that_moved_over_1_Å": ["Si 1.2", "Si 1.1"], "band": [[0.0, 0.0], [0.6, 0.18], [1.0, 0.28], [1.4, 0.61], [2.0, 0.96], [2.3, 0.93], [2.4, 0.89]], "other_bands'_tops_eV": ["1.32", "1.66", "1.32 (unfinished)", "1.53 (unfinished)", "1.98 (unfinished)"], "moved_with_spin": false, "rise_in_the_cell's_pressure_from_start_to_top_GPa": -0.46}}, {"cell": 3, "took_the_site_of_a_host_atom": "Si", "doubts": ["Some of these results are doubtful; see the notes after them."], "solution_energy_eV": {"r²SCAN": -0.61, "PBEsol": -0.26, "RPBE": -0.4}, "barrier_eV": {"r²SCAN": 1.55, "PBEsol": 1.64, "RPBE": 1.4}, "top_over_the_element_eV": {"r²SCAN": 0.94, "PBEsol": 1.38, "RPBE": 1.01}, "end_over_start_eV": {"r²SCAN": 1.33, "PBEsol": 1.4, "RPBE": 1.0}, "log10_of_the_hop's_rate_per_s": {"100 °C": {"r²SCAN": -8.0, "PBEsol": -9.2, "RPBE": -6.1, "spread": 3.1}, "400 °C": {"r²SCAN": 1.6, "PBEsol": 0.9, "RPBE": 2.6, "spread": 1.7}}, "in_r²SCAN": {"start's_distance_from_the_void_Å": 2.3, "at_the_start": {"neighbours": {"Si": {"count": 3, "shortest_Å": 2.39, "mean_Å": 2.44}, "Ta": {"count": 8, "shortest_Å": 2.74, "mean_Å": 3.0}}, "charge_e": -1.76, "volume_Å³": 22.2, "moment_μB": 0.0, "atoms_near": "Si 0.03 -0.82 2.24; Si -1.85 -0.09 -1.62; Si -1.56 1.90 -0.20; N 2.64 -0.29 0.27; Ta 0.25 1.60 -2.21; Ta -2.27 -1.61 0.79; Ta -0.14 -1.93 -2.17; Ta 1.75 -2.24 0.74; Ta -1.81 1.03 2.23; Ta 2.49 -0.74 -1.73; Ta 2.48 1.93 -0.35; Ta 2.27 0.28 2.27; N -1.00 2.81 1.32; N 1.74 -2.66 -1.38"}, "host_atoms_displaced_over_1_Å_at_the_start": {"Si": 2}, "rise_in_the_cell's_pressure_on_insertion_GPa": 2.68, "estimated_change_at_a_relaxed_volume_eV": {"solution_energy": -0.16, "barrier": -0.05}, "at_the_top": {"neighbours": {"Si": {"count": 3, "shortest_Å": 2.26, "mean_Å": 2.38}, "Ta": {"count": 8, "shortest_Å": 2.62, "mean_Å": 3.02}}, "charge_e": null, "moment_μB": 0.0}, "moving_most_across_the_top": "Si, 4.1 Å from the guest", "at_the_end": {"neighbours": {"N": {"count": 1, "shortest_Å": 2.2, "mean_Å": 2.2}, "Si": {"count": 3, "shortest_Å": 2.32, "mean_Å": 2.44}, "Ta": {"count": 7, "shortest_Å": 2.68, "mean_Å": 2.91}}, "charge_e": -1.54, "volume_Å³": 19.6, "moment_μB": 0.0}, "jump_Å": 2.16, "neighbours_left_behind": 5, "other_atoms_that_moved_over_1_Å": ["Si 1.9", "Si 1.7"], "band": [[0.0, 0.0], [0.1, 0.31], [0.2, 0.64], [0.3, 1.68], [0.3, 1.01], [0.3, 0.81], [0.9, 0.7], [1.5, 1.59], [2.0, 1.29], [2.1, 1.02], [2.2, 1.26]], "band's_warnings": ["neb_end_point"], "other_bands'_tops_eV": ["1.68", "1.97 (unfinished)", "3.30 (unfinished)", "3.38 (unfinished)"], "moved_with_spin": false, "rise_in_the_cell's_pressure_from_start_to_top_GPa": 0.41}, "notes_on_the_results": {"doubts": ["The motion across the top is chiefly that of other atoms, so the barrier of the hopping atom's own step may differ."]}}], "run_times": ["a search for paths on the learned potential PET-MAD-S 1.6 (111 atoms): 3,197 s on 16 vCPUs (AMD EPYC).", "r²SCAN relaxations and elastic bands in our DFT code, for a guest in a void, 16 runs (111 atoms): 31 to 205 s each on one H100.", "searches for saddles and their ends with a learned potential, and not DFT, 7 runs (111 atoms): 51 to 131 s each on one shared H100.", "searches for lower electronic states, and single points in r²SCAN, PBEsol and RPBE, in our DFT code, 7 runs (110 to 111 atoms): 51 to 166 s each on one H100.", "a search for paths on the learned potential PET-MAD-S 1.6, 2 runs (111 atoms): 1,499 to 3,729 s each on 4 vCPUs (AMD EPYC, Intel Xeon).", "r²SCAN relaxation of an element's crystal in our DFT code (1 atoms): 10 s on 8 vCPUs (AMD EPYC).", "PBEsol relaxation of an element's crystal in our DFT code (1 atoms): 7 s on 8 vCPUs (AMD EPYC).", "RPBE relaxation of an element's crystal in our DFT code (1 atoms): 7 s on 8 vCPUs (AMD EPYC).", "searches for lower electronic states, and single points in r²SCAN, PBEsol and RPBE, in our DFT code, 3 runs (110 atoms): 1,049 to 1,644 s each on 16 vCPUs (AMD EPYC)."]}